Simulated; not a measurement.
{"formula": "CoPt5As", "space_group": "P4/mmm", "property": "magnetic moments under pressure", "method": {"name": "r²SCAN, from cells of slightly less and more volume with the shape and atoms relaxed, at 0 K", "program": "dft", "known_error": "In our tests of r²SCAN on three strongly magnetic metals, the net moment's fall with pressure was within 12% of the measured one in two of them, but three times too small in YFe₂, and in 29 crystals whose d ln m/d ln V was 1 or more, another meta-GGA found no magnetic order in half, and typically differed by a factor of two in the rest."}, "notes": ["The values leave out spin–orbit coupling.", "The remaining notes are on the crystal's structure and ground state.", "r²SCAN puts the magnetic metals Cr, Fe and Co too low in energy beside many of their compounds, so one that has been made can seem unstable, most of all where that element is among its competing phases.", "r²SCAN can give a metal moments that are too large, or that the real one lacks, and can choose the wrong order."], "values": {"log_moment_slope_with_log_volume": 0.22, "hydrostatic_bulk_modulus_GPa": 216}, "structure": {"cell": {"a": 3.91, "c": 7.125}, "sites": [["Co", "1a", 0, 0, 0], ["Pt", "1c", 0.5, 0.5, 0], ["Pt", "4i", 0, 0.5, 0.2743], ["As", "1d", 0.5, 0.5, 0.5]], "relaxed_in": "r²SCAN", "starting_structure": "a calculated one from the Alexandria database"}, "ground_state": {"method": "r²SCAN", "program": "dft", "energy_above_hull_meV_per_atom": 15, "magnetic_order": "antiferromagnetic"}, "notes_on_the_results": {"notes": ["With 2% less and more volume (steps of 0.02 in ln V), and the shape and atoms relaxed, in the same magnetic order, the pressure changes by +4.55 and −4.08 GPa, which is a bulk modulus of 216 GPa. Each 1% of volume changes a by 0.30% and c by 0.40%.", "The integral of the spin density's size, which is 0.40 μB per atom, changes by −0.45% when squeezed and by +0.42% when stretched, so d ln m/d ln V is 0.22."]}, "run_times": {"this_property": ["r²SCAN relaxation in a fixed cell, 8 runs (28 atoms, 200 k-points, spin-polarised, 3 steps): 95 s to 6.3 min each on 16 vCPUs, summing to 30 min."]}}